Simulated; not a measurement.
{"step": "CHCHC(C)O* + O* → CCHC(C)O* + OH*", "face": "Ru(10-15)", "about": "Part of a network of reactions for the thermal atomic layer deposition of Ru on itself. The slab was cut from the crystal at rev-vdW-DF2's lattice (a = 2.711, c = 4.276 Å), and is 7.2 Å thick, with its lowest 50% of atoms held. It has narrow (0001) terraces, between steps of both close-packed sorts. In rev-vdW-DF2's tests of this slab with Cl, CO and an adatom, a finer k-mesh than the energies' moved an energy of adsorption by up to 0.01 eV (0.6%), a wider cell (where the site was the same) by 0.01 eV (0.6%), and more held layers by 0.13 eV (7.0%), where the percentages are of those energies' mean size.", "method": "Plane-wave PAW DFT in our DFT code. rev-vdW-DF2 made the structures and vibrations, from starts that learned potentials proposed, and r²SCAN+rVV10, optB88-vdW and RPBE are single points on those structures. optB88-vdW is close kin to rev-vdW-DF2, so their agreement shows little, and RPBE has no dispersion, so it binds large fragments too weakly. A star marks what is adsorbed. Each fragment is alone in its cell on a clean face, where a film that grows is crowded and rough. Energies are electronic, with no zero-point energy unless they say so. The slab is Ru80, with its lowest 40 atoms held, in a cell of 1.35 nm² by 22.5 Å, with a dipole correction. Its k-mesh is 2×2 shifted for structures and 3×3 for energies, which are extrapolated from a Gaussian smearing of 0.2 eV. Each energy had a search for lower electronic states. rev-vdW-DF2's also tested for a magnet, and the other methods have spin only where it found one. Wavenumbers are with the slab held still, so by the reduced mass the stretch of a bond to one of its atoms is too low, by up to about half where that atom is much the lighter. Reactants and products are each at their lowest found, and apart, from runs that aren't among those timed here. Atoms count as bonded within 1.22 times the sum of their covalent radii plus 0.1 Å, and hollows of different stacking aren't told apart.", "search": "The learned potential PET-MAD began 18 scans and 40 guesses with the bonds half made, and refined the lowest, which it also tried at 24 other places. Another learned potential climbed from 32 copies of the lowest tops. DFT tried 1 of the lowest paths, and a lower one may exist. Moves between sites and conformers are taken to be faster than the step. One calculator jumped between all these structures, which is the likely cause of any warning on its trajectory's energy.", "known_errors": ["Against 15 barriers of small molecules on Ru, Rh, Ir and NiAl, derived from measurements (three are those of functionals that match molecular beams, one of them RPBE), the mean absolute error was 0.41 eV (46% of the mean size) in rev-vdW-DF2, 0.50 (55%) in r²SCAN+rVV10, 0.35 (39%) in optB88-vdW and 0.16 (18%) in RPBE. On average rev-vdW-DF2 put the 7 from the gas 0.56 eV (77%) too low, the 5 splittings on the surface 0.29 eV (31%) too low and the 3 recombinations 0.28 eV (22%) too high. In rev-vdW-DF2, 29 differences between them of over 0.2 eV (0.87 on average) were 58% off, and 86% had the right sign. So rev-vdW-DF2 missed our pass mark (0.2 eV and 25%, with differences under 50% off and 85% right in sign). RPBE met it. Trends between faces are barely tested. No measured case had a halogen, a precursor or a large ligand, or was on Mo or a silicide.", "A random 162 steps were searched again on PET-MAD alone, about three times as hard and from another seed. In rev-vdW-DF2 its top was over 0.1 eV lower (about 14% of a typical barrier) in 24, and that much higher in 11. Only 10 of the lower ones were converged saddles that lead to the products, and those were at most 0.5 eV lower.", "As a test of the program alone, VASP made r²SCAN+rVV10 single points on the same structures for 1099 steps of smaller fragments without spin. Its barriers differed from our DFT code's by a mean 0.004 eV (0.6% of their mean size), and by at most 0.03."], "outcome": "The top is a saddle that was converged on DFT's forces, with a negative curvature along its mode. DFT relaxations from its two sides gave the structures before and after it. Those could stop at 0.05 eV/Å, so either may be a shelf and no true minimum.", "top_above_the_reactants_eV": {"rev-vdW-DF2": 1.29, "r²SCAN+rVV10": 1.36, "optB88-vdW": 1.33, "RPBE": 1.3, "range": "0.07 eV, 5% of their mean size (0.07 eV without RPBE)"}, "reaction_energy_eV": {"rev-vdW-DF2": 0.03, "r²SCAN+rVV10": 0.02, "optB88-vdW": 0.06, "RPBE": -0.05, "range": "0.11 eV, of values near zero (0.04 eV without RPBE)", "signs": "differ, but only by RPBE's"}, "rates": {"about": "By transition-state theory, at kT/h over the highest in free energy of the top and the two sides, with no tunnelling, diffusion or count of equivalent paths. Where two fragments meet, a constant is per site, and is to be multiplied by both coverages. The adsorbate's atoms vibrate harmonically on a rigid slab, with imaginary modes and those under 50 cm⁻¹ raised to that, which understates the entropy of what is loosely bound.", "°C": [200, 300, 400], "forward": {"rev-vdW-DF2_zero_point_change_to_the_top_eV": -0.1, "rev-vdW-DF2_prefactor_over_the_top_at_300_°C_per_s": "8.1e+12", "log10_rate_constant_per_s": {"rev-vdW-DF2": [0.2, 2.5, 4.1], "r²SCAN+rVV10": [-0.5, 1.9, 3.6], "optB88-vdW": [-0.2, 2.1, 3.8], "RPBE": [0.1, 2.4, 4.0], "range": [0.7, 0.6, 0.5], "range_without_RPBE": [0.7, 0.6, 0.5]}}, "backward": {"rev-vdW-DF2_zero_point_change_to_the_top_eV": -0.11, "rev-vdW-DF2_prefactor_over_the_top_at_300_°C_per_s": "2.8e+12", "log10_rate_constant_per_s": {"rev-vdW-DF2": [0.2, 2.3, 3.8], "r²SCAN+rVV10": [-0.6, 1.7, 3.3], "optB88-vdW": [0.1, 2.3, 3.8], "RPBE": [-0.8, 1.5, 3.1], "range": [1.0, 0.8, 0.7], "range_without_RPBE": [0.8, 0.6, 0.5]}}}, "in_rev-vdW-DF2": {"apart": {"CHCHC(C)O*": "C to 3 Ru (×2); C to 1 Ru (×2); O to 1 Ru; H to 1 Ru", "O*": "O to 2 Ru", "CCHC(C)O*": "C to 4 Ru; C to 1 Ru (×2); C to 3 Ru; O to 1 Ru", "OH*": "O to 2 Ru"}, "along_the_path": {"before": {"eV_against_the_top_on_the_structures_mesh": -0.91, "parting_C6–H7_Å": 1.12, "forming_H7–O8_Å": 2.36, "bonded": "C to 3 Ru (×2); C to 1 Ru (×2); O to 1 Ru; O to 2 Ru"}, "top": {"eV_against_the_top_on_the_structures_mesh": 0.0, "parting_C6–H7_Å": 1.43, "forming_H7–O8_Å": 1.3, "bonded": "C to 3 Ru (×2); C to 1 Ru (×2); O to 1 Ru; H to 1 Ru; O to 2 Ru"}, "after": {"eV_against_the_top_on_the_structures_mesh": -0.96, "parting_C6–H7_Å": 2.78, "forming_H7–O8_Å": 0.98, "bonded": "C to 3 Ru (×2); C to 1 Ru (×2); O to 1 Ru; O to 2 Ru"}}, "at_the_top": {"bonds_to_the_slab_Å": {"C1–Ru(s)": [2.0, 2.01, 2.11], "C2–Ru(s)": [2.43], "O3–Ru(s)": [2.0], "C4–Ru(s)": [2.38], "C6–Ru(s)": [2.07, 2.11, 2.13], "H7–Ru(s)": [1.92], "O8–Ru(s)": [1.9, 2.14]}, "own_bonds_Å": {"C1–C2": 1.45, "C2–O3": 1.32, "C2–C4": 1.47, "C4–H5": 1.09, "C4–C6": 1.42}, "bader_charge_e": -1.99, "bader_charges_e": {"C1": -0.51, "C2": 0.62, "O3": -1.04, "C4": -0.07, "H5": 0.07, "C6": -0.56, "H7": 0.37, "O8": -0.89}, "work_function_eV": {"clean": 4.87, "with_it": 5.04}, "d_band_centre_of_the_bonded_atoms_when_clean_eV": -1.45, "largest_move_of_a_slab_atom_Å": 0.13, "wavenumbers_cm-1": "1583i 149 204 222 297 317 360 408 417 472 509 555 579 620 671 786 913 954 1131 1187 1227 1312 1474 3057", "structure_Å": "C1 0.00 0.00 0.00; C2 0.44 -1.03 0.92; O3 1.65 -1.08 1.45; C4 -0.62 -1.98 1.31; H5 -0.41 -2.72 2.08; C6 -1.92 -1.61 0.87; H7 -2.85 -2.45 1.54; O8 -3.78 -3.36 1.49; Ru(s) 0.28 1.38 -1.43; Ru(s) 0.58 -1.38 -1.48; Ru(s) -1.88 -0.20 -0.65; Ru(s) 2.90 -1.10 -0.11; Ru(s) -1.43 -2.96 -0.70; Ru(s) -3.85 -1.78 0.05; Ru(s) -3.48 -4.60 0.09"}}, "run_times": ["a search for a fragment's poses with the learned potential PET-MAD (87 atoms): 1,055 s on 16 vCPUs (Intel Xeon).", "a search for a step's saddles with the learned potential PET-MAD (88 atoms): 1,269 s on 16 vCPUs (AMD EPYC).", "rev-vdW-DF2 search for a saddle and its ends in our DFT code, with the learned potential PET-MAD choosing the steps (88 atoms): 445 s on 16 vCPUs (AMD EPYC).", "rev-vdW-DF2 relaxation of a slab in our DFT code (80 atoms): 45 s on 16 vCPUs (AMD EPYC).", "rev-vdW-DF2 single point on a slab in our DFT code, with a search for lower electronic states, 3 runs (80 to 88 atoms): 29 to 910 s each on 16 vCPUs (AMD EPYC, Intel Xeon).", "r²SCAN+rVV10 single point on a slab in our DFT code, with a search for lower electronic states, 2 runs (80 to 88 atoms): 156 to 286 s each on 16 vCPUs (AMD EPYC).", "optB88-vdW single point on a slab in our DFT code, with a search for lower electronic states, 2 runs (80 to 88 atoms): 54 to 107 s each on 16 vCPUs (AMD EPYC).", "RPBE single point on a slab in our DFT code, with a search for lower electronic states, 2 runs (80 to 88 atoms): 37 to 46 s each on 16 vCPUs (AMD EPYC).", "searches for saddles and their ends with a learned potential, and not DFT (88 atoms): 31 s on one shared H100.", "rev-vdW-DF2 force constants of an adsorbate by finite differences in our DFT code, 2 runs (88 atoms): 544 to 1,145 s each on 16 vCPUs (AMD EPYC)."]}